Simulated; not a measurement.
{"formula": "Ba2(NO3)(OH)3", "space_group": "P-62m", "property": "surface energy and band edges", "of": {"face": "(2 1 -3 1)", "terminations": ["OH, with O at 0.31 Å beneath it as cut", "BaO, with OH at 0.32 Å beneath it as cut"]}, "method": {"name": "r²SCAN on a slab", "program": "dft"}, "notes": ["The cut breaks 17.2 Ba–O (2.79 to 2.99 Å) bonds per nm², for the two new faces together.", "The slab's two sides differ, so its energy and stress are their means, and any pair of numbers is in the order of the terminations.", "The slab is bare and stoichiometric. A learned potential (PET-OMat) chose its cut.", "The remaining notes are on the crystal's structure and ground state.", "The gap in r²SCAN is typically 20 to 30% too narrow, by our tests."], "caution": "Some of these results are doubtful; see the notes after them.", "structure": {"cell": {"a": 6.94, "c": 3.809}, "sites": [["Ba", "2c", "1/3", "2/3", 0], ["N", "1a", 0, 0, 0], ["H", "3g", 0.3092, 0, 0.5], ["O", "3f", 0.8194, 0, 0], ["O", "3g", 0.4484, 0, 0.5]], "relaxed_in": "r²SCAN", "starting_structure": "a measured one from the Crystallography Open Database", "slab": {"atoms": 108, "thickness_A": 17.6, "surface_cell": {"a": 7.92, "b": 10.3, "gamma": 86.5}}}, "values": {"mean_surface_energy_J_per_m2": null, "ionisation_energy_eV": null, "electron_affinity_eV": null}, "ground_state": {"method": "r²SCAN", "program": "dft", "energy_above_hull_meV_per_atom": 0, "magnetic_order": "none"}, "notes_on_the_results": {"notes": ["Those differ slightly, which adds to the error of any difference between the runs, and can by itself fail a check.", "As cut, the slab has an electric field inside, from a polar cut or from charge that passes between its sides, and it wasn't relaxed. Another termination of this face needn't have one. Such a field tilts a slab's levels, and makes its energy depend on its thickness. So its figures are unreliable, and none is given as a value."], "on_the_method": {"known_error": "None applies, since it gives no value."}}, "run_times": {"this_property": ["The learned potential PET-OMat, first guess at the structure, which DFT may not use (12 atoms): 9 s on 4 vCPUs (AMD EPYC).", "The learned potential PET-OMat, screening and relaxations of candidate slabs, 4 runs (at most 128 atoms): from 2.8 min (1 face) to 10 min (12 faces) on 16 vCPUs (AMD EPYC), summing to 22 min.", "r²SCAN single point, 17 runs: from 11 s (24 atoms, 66 k-points) to 5.2 min (108 atoms, 42 k-points, cell with vacuum) on 16 vCPUs (AMD EPYC), summing to 25 min.", "r²SCAN single point, 8 runs: from 10 s (12 atoms, 90 k-points) to 3.0 min (12 atoms, 1,344 k-points) on 4 vCPUs (AMD EPYC), summing to 7.5 min.", "r²SCAN single point, 2 runs (72 atoms, cell with vacuum): 90 s (9 k-points) and 8.6 min (56 k-points) on 16 vCPUs (AMD EPYC).", "r²SCAN relaxation in a fixed cell, 4 runs (cell with vacuum): from 69 s (120 atoms, 3 k-points, 10 steps) to 3.0 min (144 atoms, 6 k-points, 9 steps) on 16 vCPUs (AMD EPYC), summing to 9.2 min.", "r²SCAN single point with band energies, 2 runs (6 k-points, cell with vacuum): 3.0 min (144 atoms, bands at 17 k-points) and 3.6 min (192 atoms, bands at 10 k-points) on 16 vCPUs (AMD EPYC).", "r²SCAN single point with band energies, 2 runs (12 atoms, bands at 1 k-point): 5 s (45 k-points) and 6 s (54 k-points) on 4 vCPUs (AMD EPYC).", "HSE06 single point with band energies (12 atoms, 45 k-points, bands at 2 k-points): 15 s on 16 vCPUs (AMD EPYC).", "HSE06 single point, 2 runs (2 k-points, cell with vacuum): 67 s (96 atoms) and 2.0 min (120 atoms) on 16 vCPUs (AMD EPYC).", "Together these used 21 vCPU-hours.", "These runs were for 7 cuts of its faces together."]}}